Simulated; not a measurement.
{"step": "Si• + HCl → Si–Cl + H", "site": "a dangling bond on Si, backed by two O and one Si", "place": "0.9 Å into the amorphous SiO₂ from interface 1, Si(001) under SiO₂", "stack": "SiO₂ on Si(001) (model 2)", "series": ["a molecule that passivates one dangling bond and frees an H atom (at H134, a dangling bond on Si, backed by two O and one Si) in a stack of SiO₂ on Si(001) (model 2), by the molecule", "the step X• + HCl → X–Cl + H (X is the site's own atom), at the dangling bonds in a stack of SiO₂ on Si(001) (model 2)"], "model": "The clean cell has 257 atoms and is 12.2 × 12.2 Å in the plane. It repeats 18 Å of Si and 12 Å of amorphous SiO₂, with no vacuum. In the plane the Si has r²SCAN's lattice constant (a = 5.444 Å). The film is one small, fully bonded network of about 2.2 g/cm³, which stands in for the glass. The channel's atoms with one, two and three bonds to O number 5, 4 and 3 at interface 1, and 3, 4 and 5 at interface 2. The cell is one of 48 networks that were annealed by switching bonds under a model of springs, with six H atoms on chosen sorts of site. The learned potential PET-MAD relaxed the lowest, and r²SCAN chose among eight for a low energy, a clean gap, a small field in the channel and a usual density. The cell was aged until 47 anneals and pushes with PET-MAD proposed nothing that r²SCAN put 0.01 eV lower. r²SCAN then relaxed its atoms and its period. A real interface has many local structures, and this is only one.", "method": "Plane-wave PAW DFT in our DFT code, with waves that fade out about a cutoff of 510 eV and end at 561, the one k-point (¼, ¼, ¼) and 0.01 eV of Gaussian smearing. A model of springs sketched routes for this step, with its possible partners and the sides from which they meet. A learned potential followed those, and proposed 3 routes. The meta-GGA r²SCAN took a single point at each one's top, and relaxed the ends of each, with all atoms free in a fixed lattice. It ran a climbing-image nudged elastic band of five inner images on 3 of them, and the one with about the lowest top is given, with a preference for the named bonds and for low ends. The screened hybrid HSE06 then relaxed that route's ends and band again. The values in the double range-separated hybrid HISS and the long-range corrected hybrid LC-ωPBE are single points on HSE06's structures. The values in r²SCAN+rVV10 and the GGA RPBE are single points on r²SCAN's structures. The periodic images of each stage's fitted dipole are removed by this study's own model of layered dielectrics. Every functional's start, top and end were solved with a search for lower electronic states. This is one step at one site of one model, and another mechanism can be lower. The energies have no vibrations, tunnelling or temperature.", "known_errors": "Against 10 measured activation energies of H₂'s reaction with dangling bonds and of the H's loss, with zero-point terms, HSE06 was 0.35 eV off on average (16% of their size). That missed our marks, but beat predicting no change between like cases. The others' mean misses were: HISS 0.36 eV (17%), r²SCAN 0.39 eV (18%). At the Si and Ge of a channel, its barriers counted from H₂ in the gas were on average 0.33 eV too low (21%), and its energies to free an H atom 0.48 eV too high (18%). Some of the measured barriers count from H₂ dissolved in the oxide, which could move that first error by 0.1 eV (6%) either way. Those are all in Si, SiGe, SiC or SiO₂, and no other material's, passivant's or step's energy was checked. In 162 cases drawn at random, a wider search from another seed found a top over 0.1 eV lower in r²SCAN for 11, by up to 1.05 eV (65% of its barrier). In 124 cases, VASP's r²SCAN barrier on the same structures differed by 0.01 eV on average (0.9%). A site alone was relaxed once from the clean stack's structure, with no search for lower forms. ", "conventions": "The reaction energy is the end's less the start's. Each is this route's own local minimum, with the reactants or the products side by side, and their lowest form can lie well under it. Atoms keep their numbers in the clean stack, but for added ones and the site's own H, which follow those, and z runs across the layers. Each near atom is given in one periodic image, so a bond may cross the cell's edge. An IAO charge is an atom's charge in our DFT code's intrinsic atomic orbitals.", "bonds_in_HSE06": {"broken": ["Cl258–H259"], "formed": ["Si133–Cl258"]}, "barrier_eV": {"HSE06": 0.72, "HISS": 0.8, "LC-ωPBE": 0.9, "r²SCAN": 0.63, "r²SCAN+rVV10": 0.62, "RPBE": 0.68}, "reverse_barrier_eV": {"HSE06": 0.49, "HISS": 0.64, "LC-ωPBE": 0.79, "r²SCAN": 0.4, "r²SCAN+rVV10": 0.41, "RPBE": 0.3}, "reaction_energy_eV": {"HSE06": 0.23, "HISS": 0.16, "LC-ωPBE": 0.12, "r²SCAN": 0.23, "r²SCAN+rVV10": 0.21, "RPBE": 0.37}, "eV over the neutral dangling bond alone and HCl in the gas": {"start": {"HSE06": 0.06, "HISS": 0.01, "LC-ωPBE": 0.06, "r²SCAN": -0.15, "r²SCAN+rVV10": -0.42, "RPBE": 0.41}, "top": {"HSE06": 0.78, "HISS": 0.82, "LC-ωPBE": 0.96, "r²SCAN": 0.48, "r²SCAN+rVV10": 0.21, "RPBE": 1.08}, "end": {"HSE06": 0.29, "HISS": 0.18, "LC-ωPBE": 0.18, "r²SCAN": 0.08, "r²SCAN+rVV10": -0.2, "RPBE": 0.78}}, "eV over the neutral passivated site alone and a free H atom": {"start": {"HSE06": -0.21, "HISS": -0.14, "LC-ωPBE": -0.09, "r²SCAN": -0.31, "r²SCAN+rVV10": -0.37, "RPBE": -0.27}, "top": {"HSE06": 0.52, "HISS": 0.66, "LC-ωPBE": 0.81, "r²SCAN": 0.32, "r²SCAN+rVV10": 0.25, "RPBE": 0.41}, "end": {"HSE06": 0.03, "HISS": 0.02, "LC-ωPBE": 0.03, "r²SCAN": -0.08, "r²SCAN+rVV10": -0.16, "RPBE": 0.11}}, "reaction_energy_between_the_separated_parts_eV": {"HSE06": 0.27, "HISS": 0.16, "LC-ωPBE": 0.15, "r²SCAN": 0.16, "r²SCAN+rVV10": -0.05, "RPBE": 0.68}, "agreement_of_the_functionals": {"spread_of_the_barrier": "0.28 eV, or 39% of HSE06's barrier", "all_give_the_reaction_energy_one_sign": true}, "paths": {"HSE06": {"distance_along_it_angstrom": [0.0, 0.92, 1.67, 2.5, 3.04, 3.75, 4.32], "uncorrected_energy_eV": [0.0, 0.06, 0.1, 0.72, 0.38, 0.25, 0.23], "lengths_angstrom": {"Si133–Cl258": [3.4, 3.06, 2.96, 2.2, 2.07, 2.07, 2.07], "Cl258–H259": [1.29, 1.3, 1.28, 1.64, 2.35, 2.89, 3.38]}}, "r²SCAN": {"distance_along_it_angstrom": [0.0, 0.79, 1.5, 2.12, 2.83, 3.74, 4.59], "uncorrected_energy_eV": [0.0, 0.04, 0.09, 0.12, 0.63, 0.26, 0.23], "lengths_angstrom": {"Si133–Cl258": [3.48, 3.15, 2.99, 2.92, 2.22, 2.08, 2.08], "Cl258–H259": [1.29, 1.3, 1.29, 1.29, 1.64, 2.69, 3.46]}}}, "hydrogen's_vibrations_in_r²SCAN": {"moving_atoms_with_all_others_held": ["H259"], "harmonic_modes_per_cm": {"start": [375, 453, 2732], "top": ["587i", 309, 402], "end": [79, 164, 247]}, "zero_point_energy_to_add_eV": {"barrier": {"H": -0.177, "D": -0.125}, "reverse_barrier": {"H": 0.014, "D": 0.01}, "reaction_energy": {"H": -0.19, "D": -0.135}}}, "rates": {"about": "Estimates as (kT/h) exp(−barrier/kT), with any zero-point term above, and with no entropy or tunnelling. They are for atoms that already lie as at that end, so the supply of a reactant isn't in them. A barrier under 0.15 eV has none, nor has a path with no top between its ends, or an end that is held or that lies over a dip. The isotope ratio is from the harmonic partition functions of the modes above. An error of 0.1 eV is a factor of 18 at 125 °C, and of 6 at 400 °C.", "forward at 125 °C": {"log10_per_second": {"HSE06": 6.0, "HISS": 5.0, "LC-ωPBE": 3.8, "r²SCAN": 7.2, "r²SCAN+rVV10": 7.3, "RPBE": 6.6}, "spread_in_decades": 3.5, "rate_over_that_with_D_for_every_moving_H": 4.3}, "forward at 400 °C": {"log10_per_second": {"HSE06": 9.1, "HISS": 8.5, "LC-ωPBE": 7.7, "r²SCAN": 9.8, "r²SCAN+rVV10": 9.8, "RPBE": 9.4}, "spread_in_decades": 2.1, "rate_over_that_with_D_for_every_moving_H": 2.4}, "reverse at 125 °C": {"log10_per_second": {"HSE06": 6.5, "HISS": 4.6, "LC-ωPBE": 2.7, "r²SCAN": 7.7, "r²SCAN+rVV10": 7.6, "RPBE": 8.9}, "spread_in_decades": 6.2, "rate_over_that_with_D_for_every_moving_H": 1.4}, "reverse at 400 °C": {"log10_per_second": {"HSE06": 9.4, "HISS": 8.3, "LC-ωPBE": 7.1, "r²SCAN": 10.0, "r²SCAN+rVV10": 10.0, "RPBE": 10.8}, "spread_in_decades": 3.7, "rate_over_that_with_D_for_every_moving_H": 1.4}}, "electrons_in_HSE06": {"gap of Si, eV": 1.13, "start": {"iao_charges": {"Cl258": -0.22, "H259": 0.24, "Si133": 1.02}, "hirshfeld_spins": {"Si133": 0.49, "Si126": 0.14}, "localised orbitals over the valence edge of Si": [{"eV": 0.07, "spin": "up", "filling": 1.0, "largest_shares": {"Si133": 0.41, "Si126": 0.16, "O234": 0.06}}]}, "top": {"iao_charges": {"Cl258": -0.17, "H259": 0.0, "Si133": 1.18}, "hirshfeld_spins": {"H259": 0.43, "Cl258": 0.17, "Si133": 0.15, "Si126": 0.07}, "localised orbitals over the valence edge of Si": [{"eV": 0.06, "spin": "up", "filling": 1.0, "largest_shares": {"H259": 0.39, "Cl258": 0.19, "Si133": 0.15, "Si126": 0.08}}]}, "end": {"iao_charges": {"Cl258": -0.3, "H259": 0.01, "Si133": 1.28}, "hirshfeld_spins": {"H259": 0.86}, "localised orbitals over the valence edge of Si": [{"eV": -3.02, "spin": "up", "filling": 1.0, "largest_shares": {"H259": 0.36}}]}}, "ends_in_HSE06": {"start": [{"atom": "Cl258", "bonds_angstrom": {"H259": 1.29}}, {"atom": "H259", "bonds_angstrom": {"Cl258": 1.29}}, {"atom": "Si133", "bonds_angstrom": {"O234": 1.637, "O215": 1.648, "Si126": 2.478}, "bond_angles_degrees": [107.7, 117.1, 117.7]}], "end": [{"atom": "Cl258", "bonds_angstrom": {"Si133": 2.071}}, {"atom": "H259", "bonds_angstrom": {}}, {"atom": "Si133", "bonds_angstrom": {"O234": 1.63, "O215": 1.636, "Cl258": 2.071, "Si126": 2.468}, "bond_angles_degrees": [100.6, 103.5, 110.9, 111.5, 114.4, 114.5]}]}, "near_atoms_in_HSE06_angstrom": {"start": {"H259": [-0.51, -0.13, 0.48], "Cl258": [0.47, -0.18, -0.35], "O203": [-1.56, 0.29, 2.09], "O250": [0.28, 2.09, 1.94], "O246": [-1.64, -2.67, -0.95], "Si158": [-1.2, 1.82, 2.5], "O216": [0.31, -3.43, 0.69], "Si133": [-0.6, -0.16, -3.58], "O240": [2.79, 2.17, 0.91], "O225": [3.11, 0.09, -1.98], "Si144": [-1.88, -0.99, 3.02], "Si130": [1.82, 2.52, 2.15], "O231": [-2.33, -2.21, 2.07], "O215": [0.95, -0.71, -3.51], "O234": [-1.59, -1.44, -3.34], "Si9": [-2.52, -2.24, -2.25], "Si153": [2.37, 0.07, -3.4], "O244": [-0.82, 3.07, -2.68], "O222": [4.39, 0.07, 0.25], "Si148": [1.5, -3.8, 1.72], "O211": [2.07, 1.58, -3.81], "O218": [2.88, -3.28, 1.1], "Si146": [-1.88, 3.01, -3.91], "Si126": [-1.17, 1.39, -5.42], "O256": [-0.03, -1.93, -6.51]}, "top, those over 0.1 Å from the start": {"H259": [0.0, 0.0, 0.0], "Cl258": [-0.51, 0.45, -1.49], "O215": [0.99, -0.78, -3.65], "O244": [-0.86, 3.18, -2.68], "O211": [2.0, 1.58, -3.73]}, "end, those over 0.1 Å from the start": {"H259": [1.26, -0.57, 0.75], "Cl258": [-0.82, 0.54, -1.68], "Si133": [-0.59, -0.27, -3.57], "O234": [-1.62, -1.54, -3.47], "O244": [-0.88, 3.25, -2.69], "O211": [1.98, 1.59, -3.71], "Si126": [-1.17, 1.37, -5.31]}}, "other_routes_in_r²SCAN": ["Its top lies 0.25 eV under the given one's, and in it Si126–Si133 also breaks.", "Its top lies 0.10 eV over the given one's."], "run_times": ["r²SCAN relaxation in our DFT code (257 atoms): 65 s on 16 vCPUs (AMD EPYC).", "r²SCAN single point with a search for lower states in our DFT code, 6 runs (256 to 258 atoms): 113 to 292 s each on 16 vCPUs (AMD EPYC).", "sketches of the reaction's routes from a model of springs: 3 s on 2 vCPUs (AMD EPYC).", "searches for saddles and their ends with a learned potential, and not DFT (258 atoms): 62 s on one shared H100.", "r²SCAN single point in our DFT code, 3 runs (258 atoms): 62 to 88 s each on 16 vCPUs (AMD EPYC).", "r²SCAN relaxation of a reaction's end in our DFT code, 8 runs (256 to 258 atoms): 132 to 645 s each on 16 vCPUs (AMD EPYC, Intel Xeon).", "r²SCAN elastic band in our DFT code, 3 runs (258 atoms): 1,441 to 2,331 s each on 32 vCPUs (Intel Xeon).", "HSE06 relaxation in our DFT code (257 atoms): 22 s on one H200.", "HSE06 single point with a search for lower states in our DFT code, 4 runs (257 to 258 atoms): 36 to 43 s each on one H200.", "HSE06 relaxation of a reaction's end in our DFT code, 3 runs (257 to 258 atoms): 14 to 23 s each on one H200.", "HSE06 elastic band in our DFT code (258 atoms): 205 s on one H200.", "HSE06 relaxation of a reaction's end in our DFT code (256 atoms): 26 s on one H100.", "HSE06 single point with a search for lower states in our DFT code (256 atoms): 44 s on one H100.", "HSE06 single point with a search for lower states in our DFT code (257 atoms): 1,160 s on 32 vCPUs (Intel Xeon).", "HISS single point with a search for lower states in our DFT code, 4 runs (257 to 258 atoms): 46 to 59 s each on one H200.", "HISS single point with a search for lower states in our DFT code (256 atoms): 62 s on one H100.", "HISS single point with a search for lower states in our DFT code (257 atoms): 672 s on 32 vCPUs (AMD EPYC).", "RPBE single point with a search for lower states in our DFT code, 6 runs (256 to 258 atoms): 91 to 500 s each on 16 vCPUs (AMD EPYC, Intel Xeon).", "r²SCAN+rVV10 single point with a search for lower states in our DFT code, 6 runs (256 to 258 atoms): 93 to 458 s each on 16 vCPUs (AMD EPYC, Intel Xeon).", "LC-ωPBE single point with a search for lower states in our DFT code, 4 runs (257 to 258 atoms): 82 to 120 s each on one H200.", "LC-ωPBE single point with a search for lower states in our DFT code (256 atoms): 131 s on one H100.", "LC-ωPBE single point with a search for lower states in our DFT code (257 atoms): 3,041 s on 32 vCPUs (Intel Xeon).", "r²SCAN displacements of hydrogen in our DFT code, 3 runs (258 atoms): 266 to 806 s each on 16 vCPUs (AMD EPYC, Intel Xeon)."]}